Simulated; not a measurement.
{"formula": "BaAu3", "space_group": "R-3m", "property": "plasma frequency and Fermi velocity", "method": {"name": "r²SCAN", "program": "The DFT code and BoltzTraP2 26.3.1", "known_error": "In our tests on 28 metals, its plasma frequencies missed the measured ones by 13% in the median and were mostly too high, most of all in the magnets Fe and FeSn, at 1.7 and 2.6 times the measured."}, "notes": ["BoltzTraP2 interpolated the bands from 208 irreducible k-points. The sums over the Fermi surface are at 300 K, without spin–orbit coupling. The plasma frequency is Drude's, unscreened. All electrons are taken to have one mean free path λ, which isn't calculated. Correlations that make electrons heavier are left out."], "structure": {"cell": {"a": 4.739, "c": 16.215}, "sites": [["Ba", "3a", 0, 0, 0], ["Au", "3b", 0, 0, 0.5], ["Au", "6c", 0, 0, 0.2053]], "relaxed_in": "r²SCAN", "starting_structure": "a calculated one from the Alexandria database"}, "values": {"plasma_frequency_eV": 4.41, "rms_fermi_velocity_1e5_m_per_s": 8.52, "resistivity_times_mean_free_path_1e-16_ohm_m2": 23.5, "lowest_plasma_frequency_eV": 1.92, "highest_plasma_frequency_eV": 5.23, "resistivity_times_mean_free_path_along_best_axis_1e-16_ohm_m2": 17.3, "resistivity_times_mean_free_path_along_worst_axis_1e-16_ohm_m2": 83.1}, "ground_state": {"method": "r²SCAN", "program": "dft", "energy_above_hull_meV_per_atom": 47, "magnetic_order": "none"}, "notes_on_the_results": {"notes": ["The plasma frequency is 5.23 eV in the ab plane and 1.92 along c, with a root mean square of 4.41. On their own k-mesh, these sums have 0.27 states per eV and atom at the Fermi level.", "The resistivity times λ is 17.3 × 10⁻¹⁶ Ω m² in the ab plane and 83.1 along c, with a harmonic mean of 23.5.", "The remaining notes are on the crystal's structure and ground state.", "Another structure of this formula, one from Alexandria in space group Pnma, lies 18 meV per atom below the crystal."]}, "run_times": {"this_property": ["r²SCAN single point with band energies, 3 runs (4 atoms, 500 k-points): from 13 s (bands at 80 k-points) to 36 s (bands at 320 k-points) on 4 vCPUs (Intel Xeon), summing to 62 s.", "BoltzTraP2, band interpolation and Boltzmann transport, 2 runs (4 atoms, 3 bands): 6 s (208 irreducible k-points) and 7 s (80 irreducible k-points) on 4 vCPUs (AMD EPYC).", "Together these used 5.0 vCPU-minutes."]}}